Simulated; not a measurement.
{"formula": "TaN", "space_group": "I4_1md", "property": "spontaneous polarisation and its reversal", "method": {"name": "r²SCAN, with a search for a non-polar structure from which the Berry phase could be followed, at 0 K", "program": "The DFT code, with our own scripts for that search", "known_error": "In our tests on eight crystals a second program repeated the reference's energy within about 4 meV per atom, but those references all had sound paths to their crystals, and lay less than 200 meV per atom above them."}, "notes": ["The reference was relaxed with its symmetry held, and is given with its own axes, origin and order of sites.", "References were sought only in the crystal's primitive cell. An antipolar order that needs a larger cell wasn't tried, and could lie far lower, even below the crystal.", "The values leave out spin–orbit coupling.", "The remaining notes are on the crystal's structure and ground state.", "With spin–orbit coupling a gap in r²SCAN is usually too narrow, so it needn't be nearer the real one than the gap without."], "caution": "Some of these results are doubtful; see the notes after them.", "structure": {"cell": {"a": 2.901, "c": 10.239}, "sites": [["Ta", "4a", 0, 0, 0], ["N", "4a", 0, 0, 0.4185]], "relaxed_in": "r²SCAN", "starting_structure": "a calculated one from the Alexandria database"}, "values": {"spontaneous_polarisation_μC_per_cm2": null, "switching_barrier_upper_bound_meV_per_atom": null, "polar_well_depth_upper_bound_meV_per_atom": null, "ideal_switching_field_upper_bound_MV_per_cm": null, "reference_energy_above_the_crystal_meV_per_atom": 472, "reference_structure": {"space_group": "P4_2/mmc", "cell": {"a": 3.213, "c": 5.18}, "sites": [["Ta", "2c", 0, 0.5, 0], ["N", "2e", 0, 0, 0.25]]}}, "ground_state": {"method": "r²SCAN", "program": "dft", "energy_above_hull_meV_per_atom": 60, "magnetic_order": "none"}, "notes_on_the_results": {"notes": ["No polarisation or barrier is given. The reference is a non-polar structure halfway to the reversed crystal, but it has no gap, or one under 0.15 eV, in r²SCAN (whose gaps are usually too narrow). Each atom is taken straight to a nearby place of its kind in the reversed copy, so routes on which a group turns far, and most on which layers slide, aren't tried.", "Another reference, in space group I4_1/amd, lies 600 meV per atom above the crystal. It gives no polarisation, since it has no gap, or one under 0.15 eV, in r²SCAN (whose gaps are usually too narrow).", "The reference lies so high that it says little of how firmly the crystal is polar, and no depth is given for the polar well.", "The remaining notes are on the crystal's structure and ground state.", "The crystal lies 60 meV per atom above another structure of this formula, a measured one (COD 2106407) in space group P-62m.", "At its size, the gap in r²SCAN is typically 20 to 40% too narrow, by our tests, and can be under half the real one."]}, "run_times": {"this_property": ["r²SCAN relaxation, 4 runs (4 atoms): from 7 s (400 k-points, 7 steps) to 20 s (484 k-points, 12 steps) on 4 vCPUs (AMD EPYC), summing to 51 s.", "r²SCAN relaxation, 2 runs (4 atoms): 9 s (4,096 k-points, 6 steps) and 9 s (3,872 k-points, 4 steps) on 16 vCPUs (AMD EPYC).", "Together these used 8.2 vCPU-minutes."]}}